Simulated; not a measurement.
{"formula": "CuZn2IrO6", "space_group": "P2_1/c", "property": "refractive index and optical absorption", "method": {"name": "r²SCAN by independent particles, moved to HSE06's gap, without excitons, local fields, phonons or spin–orbit coupling", "program": "dft", "known_error": "We have no test on magnets, and in our tests on 54 other crystals with direct gaps over 1.2 eV, it missed the refractive index measured below the gap by 3% on average."}, "notes": ["Spin–orbit coupling, which is left out, may change the gap and this spectrum.", "The onsets share the error of HSE06's gap. In our one test on a magnet of a 4d or 5d metal HSE06's gap was about 2 eV wider than the measured one, and in 44 magnetic insulators of 3d metals it missed by 0.7 eV on average.", "The remaining notes are on the crystal's structure and ground state.", "r²SCAN binds monovalent Cu in oxides too weakly against divalent Cu and the metal, by about 0.1 eV for each Cu atom in our test against measurement. So it makes Cu₂O unstable against CuO and Cu, though the real one is stable.", "The ground state's band edges weren't searched for again with spin–orbit coupling, so its gap with that may be too wide. The ground state's two gaps alone don't show whether spin–orbit coupling has inverted the bands.", "The magnetic orders were compared without spin–orbit coupling, which is strong on Ir, and can change which is lowest.", "r²SCAN can choose the wrong magnetic order, or give one to a crystal that really has none."], "caution": "Some of these results are doubtful; see the notes after them.", "values": {"refractive_index_at_long_wavelengths": 3.52, "electronic_permittivity": 12.4, "refractive_index_at_589_nm": 3.14, "refractive_index_at_589_nm_by_polarisation": {"along b": 2.94, "at 6° from a": 3.3, "nearly perpendicular to the ab plane": 3.3}, "birefringence_at_long_wavelengths": 0.794, "birefringence_at_589_nm": 0.365, "abbe_number": null, "onset_of_direct_absorption_at_1_per_μm_eV": 1.29, "onset_above_band_gap_eV": 0.05, "onset_of_direct_absorption_at_10_per_μm_eV": 1.46, "direct_absorption_at_589_nm_per_μm": 41, "efficiency_of_an_ideal_solar_cell_0.5_μm_thick_by_direct_absorption_percent": 31.5}, "structure": {"cell": {"a": 4.85, "b": 4.964, "c": 10.036, "beta": 120.01}, "sites": [["Cu", "2a", 0, 0, 0], ["Zn", "4e", 0.2643, 0.0432, 0.7375], ["Ir", "2d", 0.5, 0, 0.5], ["O", "4e", 0.1508, 0.1126, 0.3074], ["O", "4e", 0.2403, 0.6968, 0.0614], ["O", "4e", 0.3946, 0.2005, 0.1056]], "relaxed_in": "r²SCAN", "starting_structure": "a calculated one from the Alexandria database"}, "ground_state": {"method": "r²SCAN", "program": "dft", "energy_above_hull_meV_per_atom": 66, "magnetic_order": "antiferromagnetic"}, "notes_on_the_results": {"notes": ["Every transition is moved up by 1.02 eV, which makes the least direct gap 1.24 eV, as in HSE06. That is also its band gap, to within 0.02 eV.", "The transition across r²SCAN's least direct gap is forbidden or nearly so: its Kane energy 2|p|²/m is under 0.01 eV. No transition at that point up to 3.0 eV higher has a mean Kane energy of 1 eV.", "Some polarisation reaches 1 per μm at 1.24 eV, and at 1.36 eV all of them do, a spread of 0.11 eV. The first polarisation lies along b and the last nearly perpendicular to the ab plane, 90° apart.", "Up to 8 eV, the mean ε₂, smoothed by 0.1 eV, has peaks of 19 at 1.7 eV and 4.3 at 6.3 eV.", "Light of 589 nm lies above the direct gap, so the index there is the real part of a complex one, which we haven't tested and which can change fast with the wavelength. The mean index doesn't rise from 656 nm to 486, where it is 3.62 and 2.85, so it has no Abbe number.", "Sunlight (AM1.5G) offers 38.3 mA/cm² above the band gap of 1.23 eV, of which a film 500 nm thick on a mirror, with no reflection at its front, absorbs 36.5. With only the radiative loss of a perfect absorber with that gap, a film's efficiency would be 31.5%. That is as uncertain as the absorption near the edge.", "The shift exceeds the gap that it corrects, so the strength of the absorption near the edge is uncertain. Where that absorption is strong, the index is uncertain too, even at long wavelengths. In a magnet one shift for all transitions is crude, and those within an ion's own shell, which colour many such crystals, are missing. If p, d or f levels of Ir form a band edge, spin–orbit coupling mixes them, which can brighten a weak or forbidden transition, though not one that parity forbids, and can shrink the spread between polarisations.", "HSE06 can hold up moments and open a false gap in a compound of a 4d or 5d metal that is really a metal, as many ruthenates and molybdates are.", "The remaining notes are on the crystal's structure and ground state.", "Without a U, the gap in r²SCAN of a compound with moments on an open d shell can be several times too narrow."]}, "run_times": {"this_property": ["HSE06 single point with band energies (40 atoms, 20 k-points, bands at 9 k-points, spin-polarised): 91 s on 32 vCPUs (AMD EPYC).", "r²SCAN single point with independent-particle optics (40 atoms, 224 k-points, 112-point k-mesh for the optics, 312 bands, k·p interpolation between the k-points, spin-polarised): 6.3 min on 16 vCPUs (AMD EPYC).", "r²SCAN single point with independent-particle optics (40 atoms, 224 k-points, 1 k-point for the optics, 65 empty bands, spin-polarised): 5.2 min on 16 vCPUs (AMD EPYC).", "Together these used 3.9 vCPU-hours."]}}